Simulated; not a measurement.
{"formula": "LaYPSe", "space_group": "R3m", "property": "electric field gradients and quadrupole couplings", "method": {"name": "r²SCAN+rVV10", "program": "dft", "known_error": "In our tests on 74 crystals, 83 quadrupole couplings of various elements lay typically 10% from the measured ones, and within 25% four times in five, though small ones can be far off."}, "notes": ["The gradients are for atoms at rest. Vzz is the tensor's principal value of largest size. A coupling is the size of eQVzz/h, for the isotope's tabulated quadrupole moment Q (Stone, IAEA, INDC(NDS)-0833, 2021)."], "caution": "Some of these results are doubtful; see the notes after them.", "values": {"sites": {"La": {"Vzz_1e21_V_per_m2": -0.95, "asymmetry": 0.0, "Vzz_axis": "along c", "isotope": "139La", "quadrupole_coupling_size_MHz": 4.72, "highest_NQR_line_MHz": 1.01}, "Y": {"Vzz_1e21_V_per_m2": 0.59, "asymmetry": 0.0}, "P": {"Vzz_1e21_V_per_m2": 0.41, "asymmetry": 0.0}, "Se": {"Vzz_1e21_V_per_m2": -0.61, "asymmetry": 0.0}}}, "structure": {"cell": {"a": 4.13, "c": 20.675}, "sites": [["La", "3a", 0, 0, 0], ["Y", "3a", 0, 0, 0.4879], ["P", "3a", 0, 0, 0.7494], ["Se", "3a", 0, 0, 0.2385]], "relaxed_in": "r²SCAN+rVV10", "starting_structure": "a calculated one from the Alexandria database"}, "ground_state": {"method": "r²SCAN+rVV10", "program": "dft", "energy_above_hull_meV_per_atom": 16, "magnetic_order": "none"}, "notes_on_the_results": {"notes": ["At Y, P and Se, a coarser mesh of k-points may change the gradient by up to a quarter, or by 0.04 × 10²¹ V/m² where it is small."]}, "run_times": {"this_property": ["r²SCAN+rVV10 single point with electric field gradients, 2 runs (4 atoms): 13 s (4,000 k-points) and 32 s (10,976 k-points) on 16 vCPUs (AMD EPYC)."]}}